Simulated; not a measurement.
{"formula": "CaYCuTeSe2", "space_group": "Cmcm", "property": "orbital make-up of the electronic states", "method": {"name": "r²SCAN+rVV10, with Löwdin's projections of the states", "program": "our DFT code", "known_error": "In our tests on 61 crystals, our DFT code and VASP agreed within 0.05 eV on a centre and 1 point on a share nine times in ten, but another choice of orbitals often changes a share by 10 to 60% of itself, and typically moves a centre by 0.1 eV, or by 0.3 for an early metal's d and 0.7 for a metal's p."}, "notes": ["Our DFT code projects the states on free atoms' orbitals, made orthogonal by Löwdin's method, and our own script averages over energy, so counts and shares are approximate.", "A shell's centre is the mean energy of the middle 80% of its filled states, over all its element's atoms, and its marks are the means around their 10% and 90% points. Its count includes its share of the bonds, so a formally empty shell has one too.", "Energies are from the valence-band top, and states are counted down to −12 eV, or −17 for Y 4d, Te 5s, Te 5p and Se 4p. A shell may have gaps between its marks, so its centre is a mean and needn't be a level. Weight in a distant band can pull a mark far out, and the centre too.", "The shares of the highest filled and the lowest empty state are means over any states that are degenerate with them. Those within 0.3 eV can differ, since a flatter band nearby can outweigh that state.", "The rest of the states lies in shells that aren't named, such as most elements' outer s, or in no orbital, as between the atoms. Most metals' empty p shells aren't projected on, so their neighbours' counts and shares take in part of that weight.", "The empty d shell of Ca is projected on for the shares, and not for the counts.", "The d shells of Ca and Y are wide enough to take in part of the neighbours' states, so their weight in the filled states can be too high.", "These states are calculated without spin–orbit coupling, which would split Se 4p and Te 5p.", "The remaining notes are on the crystal's structure and ground state.", "r²SCAN+rVV10 puts Cu's and Ag's filled d levels too high, so such a compound's gap is typically 0.6 to 1.1 eV too narrow, and can close."], "values": {"filled_shells": {"Y 4d": {"electrons_per_atom": 1.9, "centre_eV": null, "lower_mark_eV": null, "upper_mark_eV": -1.3}, "Cu 3d": {"electrons_per_atom": 9.8, "centre_eV": -2.39, "lower_mark_eV": -3.6, "upper_mark_eV": -1.1}, "Te 5s": {"electrons_per_atom": 1.8, "centre_eV": -11.33, "lower_mark_eV": -11.6, "upper_mark_eV": -9.3}, "Te 5p": {"electrons_per_atom": 4.9, "centre_eV": -2.84, "lower_mark_eV": -4.7, "upper_mark_eV": -0.8}, "Se 4p": {"electrons_per_atom": 4.9, "centre_eV": -3.08, "lower_mark_eV": -4.6, "upper_mark_eV": -1.3}}, "shares_within_0.3_eV_of_the_valence_band_top_percent": {"Te 5p": 47, "Cu 3d": 26, "Se 4p": 18, "Ca 3d": 4, "Y 4d": 2, "the rest": 2}, "shares_within_0.3_eV_of_the_conduction_band_bottom_percent": {"Y 4d": 60, "Ca 3d": 25, "Se 4p": 5, "Cu 3d": 3, "Te 5p": 1, "the rest": 7}, "shares_of_the_highest_filled_state_percent": {"Te 5p": 58, "Cu 3d": 26, "Se 4p": 9, "Ca 3d": 5, "the rest": 1}, "shares_of_the_lowest_empty_state_percent": {"Y 4d": 59, "Ca 3d": 25, "Cu 3d": 5, "Se 4p": 3, "Te 5p": 1, "the rest": 6}}, "structure": {"cell": {"a": 4.034, "b": 13.549, "c": 11.07}, "sites": [["Ca", "4c", 0, 0.2187, 0.25], ["Y", "4a", 0, 0, 0], ["Cu", "4c", 0, 0.5242, 0.25], ["Te", "4c", 0, 0.9013, 0.25], ["Se", "8f", 0, 0.3648, 0.5766]], "relaxed_in": "r²SCAN+rVV10", "starting_structure": "a calculated one from the Open Quantum Materials Database"}, "ground_state": {"method": "r²SCAN+rVV10", "program": "our DFT code", "energy_above_hull_meV_per_atom": 41, "magnetic_order": "none"}, "notes_on_the_results": {"notes": ["Part of Y 4d lies far down, among the s bands, which pull its lower mark down to −10.8 eV, and can pull its centre too, which comes out at −3.60 eV, so neither is given as a value."]}, "run_times": {"this_property": ["Our DFT code, r²SCAN+rVV10 single point with density of states, 2 runs (12 atoms, 192 k-points, 980-point k-mesh for the density of states): 38 to 40 s each on 16 vCPUs (AMD EPYC).", "Of these, the runs added for the analysis of the shells (methods run: r²SCAN+rVV10) used 10 vCPU-minutes.", "Of these, the runs added for the analysis of the band edges (methods run: r²SCAN+rVV10) used 11 vCPU-minutes.", "A calculation may also rest on runs that weren't added for it."]}}